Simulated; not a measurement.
{"formula": "Tm5In3", "space_group": "P6_3/mcm", "property": "orbital make-up of the electronic states", "method": {"name": "r²SCAN, with Löwdin's projections of the states", "program": "our DFT code", "known_error": "In our tests on 61 crystals, our DFT code and VASP agreed within 0.05 eV on a centre and 1 point on a share nine times in ten, but another choice of orbitals often changes a share by 10 to 60% of itself, and typically moves a centre by 0.1 eV, or by 0.3 for an early metal's d and 0.7 for a metal's p."}, "notes": ["Our DFT code projects the states on free atoms' orbitals, made orthogonal by Löwdin's method, and our own script averages over energy, so counts and shares are approximate.", "A shell's centre is the mean energy of the middle 80% of its filled states, over all its element's atoms, and its marks are the means around their 10% and 90% points. Its count includes its share of the bonds, so a formally empty shell has one too.", "Energies are from the Fermi level, and states are counted down to −17 eV. A shell may have gaps between its marks, so its centre is a mean and needn't be a level. Weight in a distant band can pull a mark far out, and the centre too.", "Densities of states are of both spins, and are converged to about 5%, except beside narrow peaks and in dips. Those at the Fermi level are averaged over about 0.1 eV, so beside a steep edge they take in its tail.", "The rest of the states lies in shells that aren't named, such as most elements' outer s, or in no orbital, as between the atoms. Most metals' empty p shells aren't projected on, so their neighbours' counts and shares take in part of that weight.", "The d shell of Tm is wide enough to take in part of the neighbours' states, so its weight in the filled states and at the Fermi level can be too high.", "These states are calculated without spin–orbit coupling, which would split In 5p.", "The remaining notes are on the crystal's structure and ground state.", "A real form can lie above another if it is made at high pressure or temperature. DFT can also misrank two forms, as r²SCAN puts rutile above anatase, and hcp Co above bcc.", "Tm is calculated as trivalent, with its 4f electrons held in the core, so their moment and levels are left out. Its PAW file is pslibrary's, regenerated with an added f projector that was set by agreement with VASP."], "structure": {"cell": {"a": 8.89, "c": 6.449}, "sites": [["Tm", "4d", "1/3", "2/3", 0], ["Tm", "6g", 0.2374, 0, 0.25], ["In", "6g", 0.5987, 0, 0.25]], "relaxed_in": "r²SCAN", "starting_structure": "a calculated one from the Materials Project"}, "values": {"filled_shells": {"Tm 5d": {"electrons_per_atom": 1.9, "centre_eV": -1.35, "lower_mark_eV": -4.8, "upper_mark_eV": -0.1}, "In 5s": {"electrons_per_atom": 1.2, "centre_eV": -5.5, "lower_mark_eV": -6.8, "upper_mark_eV": -2.9}, "In 5p": {"electrons_per_atom": 2.6, "centre_eV": -1.49, "lower_mark_eV": -4.0, "upper_mark_eV": -0.3}}, "states_at_the_fermi_level_per_eV_per_atom": 1.09, "mean_states_per_eV_per_atom_in_ranges_from_the_fermi_level": {"−1.5 to 0 eV": 0.96, "−0.3 to 0 eV": 1.35, "0 to 0.3 eV": 0.68, "0 to 1.5 eV": 0.68}, "shares_at_the_fermi_level_percent": {"Tm 5d": 68, "In 5p": 28, "In 5s": 1, "the rest": 4}, "states_at_the_fermi_level_per_eV_per_atom_of_its_element": {"Tm 5d": 1.18, "In 5s": 0.022, "In 5p": 0.81}}, "ground_state": {"method": "r²SCAN", "program": "our DFT code", "energy_above_hull_meV_per_atom": 14, "magnetic_order_without_4f_moments": "none"}, "notes_on_the_results": {"notes": ["Within 1.5 eV of the Fermi level the density of states, per eV and atom and averaged over about 0.1 eV, is highest (1.44) at −0.10 eV. It stays above half of that from −0.88 to +0.08 eV. Within 1.5 eV of the Fermi level it is lowest (0.45) at +0.45 eV.", "The remaining notes are on the crystal's structure and ground state.", "Another structure of this formula, one built by analogy with a form of Ho₅In₃, in space group I4/mcm, lies 12 meV per atom below the crystal."]}, "run_times": {"this_property": ["Our DFT code, r²SCAN single point with density of states (16 atoms, 150 k-points, 810-point k-mesh for the density of states): 29 s on 16 vCPUs (AMD EPYC)."]}}